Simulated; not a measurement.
{"formula": "K3AcBi2S6", "space_group": "C2/m", "property": "relaxed structure and formation energy", "method": {"name": "r²SCAN+rVV10", "program": "dft", "known_error": "On compounds with a large volume per atom in our tests, it missed measured formation enthalpies by 0.06 eV per atom and volumes by 1.7% on average."}, "notes": ["A learned potential took the relaxation's first steps, and DFT finished it. No distortion of lower symmetry was looked for, except any that an order of spins or orbitals brings, so the crystal may be unstable against one.", "The values with spin–orbit coupling rest on a further run, with no atom moved. All the others leave it out. In our tests on four compounds of Pb, formation energies lay 0.12 eV per atom below measured enthalpies on average without the coupling, and 0.03 below with it.", "The hull is built from a list of measured and predicted phases of these elements, in the same method. Most of those were relaxed by a learned potential and then loosely by DFT, which in a few left the potential's cell as it was.", "Without spin–orbit coupling, which lowers free atoms of Tl, Pb, Bi and Po, the cohesive energy is too high.", "A label such as K1 counts that element's sites, in the structure's order.", "The formation energy is relative to bcc K, rhombohedral Bi, fcc Ac and orthorhombic S₈.", "Our list of phases has no other structure of this formula, so none was compared.", "Actinium has no stable isotope, so this crystal is radioactive.", "Without spin–orbit coupling, the gap in r²SCAN+rVV10 of a compound of Pb, Bi or Po can be far wider than the real one, as it is in PbTe and Bi₂Te₃.", "With spin–orbit coupling a gap in r²SCAN+rVV10 is usually too narrow, so it needn't be nearer the real one than the gap without."], "structure": {"cell": {"a": 7.283, "b": 12.619, "c": 7.725, "beta": 108.37}, "sites": [["K", "2a", 0, 0, 0], ["K", "4g", 0, 0.3337, 0], ["Bi", "4h", 0, 0.1668, 0.5], ["Ac", "2d", 0, 0.5, 0.5], ["S", "4i", 0.2262, 0, 0.7158], ["S", "8j", 0.2447, 0.3269, 0.7152]], "relaxed_in": "r²SCAN+rVV10", "before_relaxation": {"source": "a calculated one from the Alexandria database", "space_group": "C2/m", "cell": {"a": 7.354, "b": 12.74, "c": 7.838, "beta": 108.23}, "sites": [["K", "2a", 0, 0, 0], ["K", "4g", 0, 0.3324, 0], ["Bi", "4h", 0, 0.1667, 0.5], ["Ac", "2d", 0, 0.5, 0.5], ["S", "4i", 0.2262, 0, 0.7124], ["S", "8j", 0.2428, 0.3276, 0.7115]]}}, "values": {"formation_energy_eV_per_atom": -1.367, "energy_above_hull_meV_per_atom": 0, "cohesive_energy_eV_per_atom": 3.88, "band_gap_eV": 2.73, "gap_is_direct": true, "least_direct_gap_eV": 2.73, "density_g_per_cm3": 4.71, "volume_Å3_per_atom": 28.08, "magnetic_order": "none", "formation_energy_with_spin_orbit_eV_per_atom": -1.306, "band_gap_with_spin_orbit_eV": 2.06, "least_direct_gap_with_spin_orbit_eV": 2.06, "dimensions_of_bonding": 3, "is_polar": false, "nearest_neighbours_Å": {"Bi–S": 2.86, "Ac–S": 2.97, "K–S": 3.13}, "neighbours": {"K1": "6 S (2 at 3.13 and 4 at 3.24 Å) [KS₆ octahedron, angles 81 to 99°]", "K2": "6 S (2 at 3.13, 2 at 3.23 and 2 at 3.24 Å) [KS₆ octahedron, angles 81 to 99°]", "Bi": "6 S at 2.86 Å [BiS₆ octahedron, angles 85 to 92°]", "Ac": "6 S (4 at 2.97 and 2 at 2.98 Å) [AcS₆ octahedron, angles 85 to 95°]", "S1": "2 Bi at 2.86 Å, 1 Ac at 2.98 Å and 3 K (1 at 3.13 and 2 at 3.23 Å)", "S2": "2 Bi at 2.86 Å, 1 Ac at 2.97 Å and 3 K (1 at 3.13 and 2 at 3.24 Å)"}, "lowest_mixture_of_other_formulas": [{"formula": "KBiS2", "space_group": "R-3m", "share_of_atoms": 0.667, "formation_energy_eV_per_atom": -0.952, "structure_is_from": "the Materials Project"}, {"formula": "KAcS2", "space_group": "R-3m", "share_of_atoms": 0.333, "formation_energy_eV_per_atom": -2.193, "structure_is_by_analogy": true}], "energy_above_that_mixture_meV_per_atom": -1}, "notes_on_the_results": {"notes": ["Through its 6 S, Bi shares edges with 3 Bi and 3 Ac. Through its 6 S, Ac shares edges with 6 Bi. That count leaves out K.", "No moments survive from a start with parallel spins.", "The band gap is direct, at the zone-boundary point k = (0, 0, 0.5). The valence bands are as high at Γ, to within 0.01 eV. Here k is in the reciprocal axes of the conventional cell."]}, "run_times": {"relaxation_and_ground_state": ["The learned potential PET-MAD, first guess at the structure, which DFT may not use (12 atoms): 11 s on 4 vCPUs (AMD EPYC).", "r²SCAN+rVV10 single point, 2 runs (12 atoms): 34 s (3×3×3 k-mesh) and 81 s (30 k-points, spin-polarised) on 4 vCPUs (Intel Xeon).", "r²SCAN+rVV10 single point (12 atoms, 5×5×5 k-mesh): 9 s on 16 vCPUs (AMD EPYC).", "r²SCAN+rVV10 relaxation (12 atoms, 30 k-points, 5 steps): 53 s on 16 vCPUs (Intel Xeon).", "r²SCAN+rVV10 single point with band energies, 3 runs (12 atoms, 30 k-points): from 10 s (bands at 76 k-points) to 15 s (bands at 27 k-points) on 16 vCPUs, summing to 39 s.", "r²SCAN+rVV10+SOC single point with band energies, 2 runs (12 atoms, 3×3×3 k-mesh): 33 s (bands at 10 k-points) and 3.3 min (with a search for the band edges over many further k-points) on 16 vCPUs (AMD EPYC).", "Together these used 97 vCPU-minutes."]}}